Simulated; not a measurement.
{"formula": "Cs3Rh2O6", "space_group": "R-3", "property": "relaxed structure and formation energy", "method": {"name": "r²SCAN", "program": "dft", "known_error": "On oxides and halides in our tests, it missed measured formation enthalpies by 0.07 eV per atom and volumes by 1% on average. Its competing phases and elements may have used any of our builds. Put on one zero, their energies agreed within 0.13 meV per atom in nine of ten, but about one magnetic run in fifty ended in another state."}, "notes": ["A learned potential took the relaxation's first steps, and DFT finished it. No distortion of lower symmetry was looked for, except any that an order of spins or orbitals brings, so the crystal may be unstable against one.", "The hull is built from a list of measured and predicted phases of these elements, in the same method. Most of those were relaxed by a learned potential and then loosely by DFT, which in a few left the potential's cell as it was.", "In our tests the cohesive energies of 22 transition metals missed by 0.4 eV per atom on average, and a compound carries its elements' errors in proportion.", "A label such as Rh1 counts that element's sites, in the structure's order.", "The formation energy is relative to bcc Cs, fcc Rh and O₂ molecules.", "Our list of phases has no other structure of this formula, so none was compared.", "Without a U, r²SCAN can turn an insulating oxide or halide with moments into a metal.", "The calculation leaves out spin–orbit coupling, which is strong on Rh, and can change or remove the moments, and with them the order and any gap.", "r²SCAN can give a metal moments that are too large, or that the real one lacks, and can choose the wrong order."], "caution": "Some of these results are doubtful; see the notes after them.", "values": {"formation_energy_eV_per_atom": -1.231, "energy_above_hull_meV_per_atom": 0, "cohesive_energy_eV_per_atom": 3.96, "band_gap_eV": 0.0, "states_at_fermi_level_per_eV_per_atom": 0.11, "unenhanced_sommerfeld_coefficient_mJ_per_K2_per_mol_of_atoms": 0.26, "density_g_per_cm3": 5.41, "volume_Å3_per_atom": 19.54, "magnetic_order": "ferromagnetic", "kind_of_order_is_decided_in_this_method": false, "net_moment_μB_per_formula_unit": 3.0, "dimensions_of_bonding": 3, "is_polar": false, "nearest_neighbours_Å": {"Rh–O": 1.98, "Cs–O": 2.92}, "neighbours": {"Cs": "7 O at 2.92 to 3.53 Å and 1 Rh at 3.54 Å", "Rh1": "6 O at 1.99 Å [RhO₆ octahedron, angles 81 to 99°]", "Rh2": "6 O at 1.99 Å [RhO₆ octahedron, angles 82 to 98°]", "Rh3": "6 O (3 at 1.98 and 3 at 2.01 Å) [RhO₆ octahedron, angles 81 to 101°]", "O1": "2 Rh at 1.99 and 2.01 Å (83° apart) and 4 Cs at 2.94 to 3.53 Å", "O2": "2 Rh at 1.98 and 1.99 Å (83° apart) and 3 Cs (1 at 2.92, 1 at 2.98 and 1 at 3.23 Å)"}, "shortest_distances_of_other_pairs_Å": {"Rh–Rh": 2.64, "Cs–Cs": 3.73}, "lowest_mixture_of_other_formulas": [{"formula": "Cs7Rh3O12", "space_group": "R-3", "share_of_atoms": 0.64, "formation_energy_eV_per_atom": -1.234, "structure_is_from": "our own calculations"}, {"formula": "Cs3Rh5O10", "space_group": "P-1", "share_of_atoms": 0.327, "formation_energy_eV_per_atom": -1.193, "structure_is_from": "our own calculations"}, {"formula": "Cs4RhO4", "space_group": "C2/m", "share_of_atoms": 0.033, "formation_energy_eV_per_atom": -1.277, "structure_is_by_analogy": true}], "energy_above_that_mixture_meV_per_atom": -9}, "structure": {"cell": {"a": 11.882, "c": 10.546}, "sites": [["Cs", "18f", 0.0288, 0.4026, 0.3249], ["Rh", "3a", 0, 0, 0], ["Rh", "3b", 0, 0, 0.5], ["Rh", "6c", 0, 0, 0.2499], ["O", "18f", 0.021, 0.1356, 0.3765], ["O", "18f", 0.0317, 0.1381, 0.8743]], "relaxed_in": "r²SCAN", "before_relaxation": {"source": "a guess, made by putting other elements into another crystal's structure, and relaxing or resizing it with learned potentials", "space_group": "R-3", "cell": {"a": 11.809, "c": 10.653}, "sites": [["Cs", "18f", 0.0272, 0.3993, 0.3281], ["Rh", "3a", 0, 0, 0], ["Rh", "3b", 0, 0, 0.5], ["Rh", "6c", 0, 0, 0.2509], ["O", "18f", 0.0187, 0.1339, 0.3766], ["O", "18f", 0.0333, 0.1372, 0.8737]]}}, "notes_on_the_results": {"notes": ["The states at the Fermi level are averaged over about 0.1 eV. Its bands overlap so little that this average may be what gives it most of them, so they and the Sommerfeld coefficient are only rough.", "Through its 6 O, each Rh shares faces with 2 Rh. That count leaves out Cs.", "The relaxed crystal is itself among the listed phases, one built by analogy with a form of K₃Ir₂O₆.", "The magnetic order is undecided, since an order that lay near or below parallel spins in rougher runs has no final run on this structure.", "A distortion to a lower symmetry shifts atoms by up to 0.03 Å, which is averaged out in the structure that is given.", "Any gap is under 0.05 eV, as the valence and conduction bands touch or nearly do."]}, "run_times": {"relaxation_and_ground_state": ["The learned potential PET-MAD, first guess at the structure, which DFT may not use (22 atoms): 12 s on 4 vCPUs (AMD EPYC).", "r²SCAN single point, 2 runs (22 atoms): 14 s (3×3×3 k-mesh, spin-polarised) and 14 s (54 k-points, light settings) on 4 vCPUs (Intel Xeon).", "r²SCAN single point, 18 runs (spin-polarised): from 10 s (22 atoms, 54 k-points, light settings) to 2.4 min (88 atoms, 28 k-points) on 16 vCPUs (Intel Xeon), summing to 11 min.", "r²SCAN relaxation, 5 runs (spin-polarised): from 52 s (22 atoms, 54 k-points, 8 steps) to 6.6 min (88 atoms, 12 k-points, 7 steps) on 16 vCPUs (Intel Xeon), summing to 13 min.", "r²SCAN single point, 2 runs (22 atoms, 54 k-points, spin-polarised, light settings): 11 s to 3.1 min each on 16 vCPUs.", "r²SCAN single point with band energies, 4 runs (22 atoms, 250 k-points, spin-polarised): from 66 s (bands at 14 k-points) to 2.2 min (bands at 110 k-points) on 16 vCPUs (Intel Xeon), summing to 6.5 min.", "Together these used 9.2 vCPU-hours."]}}